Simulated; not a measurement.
{"formula": "SiSe2", "space_group": "Ibam", "property": "relaxed structure and formation energy", "method": {"name": "r²SCAN+rVV10", "program": "dft", "known_error": "On crystals of molecules or chains in our tests, it missed measured formation enthalpies by 0.07 eV per atom and volumes by 3% on average. Its competing phases and elements may have used one too. Put on one zero, their energies agreed within 0.13 meV per atom in nine of ten, but about one magnetic run in fifty ended in another state."}, "notes": ["A learned potential took the relaxation's first steps, and DFT finished it. No distortion of lower symmetry was looked for, except any that an order of spins or orbitals brings, so the crystal may be unstable against one.", "The hull is built from a list of measured and predicted phases of these elements, in the same method. Most of those were relaxed by a learned potential and then loosely by DFT, which in a few left the potential's cell as it was.", "The formation energy is relative to diamond Si and trigonal Se.", "A real form can lie above another if it is made at high pressure or temperature. DFT can also misrank two forms, as r²SCAN puts rutile above anatase, and hcp Co above bcc.", "The list of phases keeps few compounds that are far from stable, so others may well be bound, and the lowest mixture would then be lower.", "The gap in r²SCAN+rVV10 is typically 20 to 30% too narrow, by our tests."], "structure": {"cell": {"a": 5.999, "b": 9.57, "c": 5.849}, "sites": [["Si", "4a", 0, 0, 0.25], ["Se", "8j", 0.2146, 0.1244, 0]], "relaxed_in": "r²SCAN+rVV10", "before_relaxation": {"source": "a measured one from the Crystallography Open Database", "space_group": "Ibam", "cell": {"a": 5.998, "b": 9.669, "c": 5.851}, "sites": [["Si", "4a", 0, 0, 0.25], ["Se", "8j", 0.2116, 0.1234, 0]]}}, "values": {"formation_energy_eV_per_atom": -0.489, "energy_above_hull_meV_per_atom": 15, "cohesive_energy_eV_per_atom": 3.9, "band_gap_eV": 2.01, "gap_is_direct": false, "least_direct_gap_eV": 2.22, "density_g_per_cm3": 3.68, "volume_Å3_per_atom": 27.98, "magnetic_order": "none", "dimensions_of_bonding": 1, "is_polar": false, "nearest_neighbours_Å": {"Si–Se": 2.28}, "neighbours": {"Si": "4 Se at 2.28 Å [SiSe₄ tetrahedron, angles 100 to 117°]", "Se": "2 Si at 2.28 Å (80° apart)"}, "shortest_distances_of_other_pairs_Å": {"Si–Si": 2.92}, "lowest_mixture_of_other_formulas": [{"formula": "Se", "share_of_atoms": 0.667}, {"formula": "Si", "share_of_atoms": 0.333}], "energy_above_that_mixture_meV_per_atom": -489}, "measured": ["Measured at an unlisted temperature: a = 5.998 Å, b = 9.669 Å and c = 5.851 Å (Peters and Krebs, Acta Crystallographica B 38, 1270, 1982; COD 2107125). The relaxed volume is 1.0% smaller. In the measured cell, the relaxed fractional coordinates put every atom within 0.02 Å of its measured place.", "Measured on SiSe2 (phase not stated): band gap 2.4 eV.", "Measured on SiSe2 (phase not stated): cohesive energy 3.61 eV per atom (heats of formation).", "Measured: density 3.65 g/cm³.", "Measured: formation enthalpy -180 kJ/mol (298 K, thermochemical tables).", "Measured: formation enthalpy -180 kJ/mol, or -0.61 eV/atom (298 K, thermochemical tables).", "Measured: volume 28.28 Å³/atom (diffraction).", "Measured: volume 28.25 Å³/atom (diffraction)."], "notes_on_the_results": {"notes": ["Through its 4 Se, Si shares edges with 2 Si.", "The strongest bonds, judged by their lengths, form chains, and the shortest contact between those is Se–Se at 3.81 Å.", "The crystal lies 15 meV per atom above another structure of this formula, one built by analogy with a form of SiS₂, in space group P2_1/c, whose strongest bonds, judged by their lengths, form layers. That structure has a formation energy of −0.504 eV per atom and 26.6 Å³ per atom, and is listed with 12 atoms in its primitive cell. On its own mesh of k-points, that structure's gap is 2.6 eV in r²SCAN+rVV10.", "No moments survive from a start with parallel spins.", "The band gap is indirect, from a point near k = (0.6, 0, 0) to the zone-boundary point k = (0, 1, 0). The least direct gap lies at the zone-boundary point k = (0, 1, 0). Here k is in the reciprocal axes of the conventional cell."]}, "run_times": {"relaxation_and_ground_state": ["r²SCAN+rVV10 single point (6 atoms, 48 k-points, spin-polarised): 7 s on 4 vCPUs (Intel Xeon Platinum 8488C).", "r²SCAN+rVV10 relaxation, 2 runs (6 atoms): 10 s (48 k-points, 8 steps) and 12 s (245 k-points, 6 steps) on 4 vCPUs (Intel Xeon 6975P-C).", "r²SCAN+rVV10 single point with band energies, 2 runs (6 atoms, 72 k-points): 6 s (bands at 11 k-points) and 8 s (bands at 78 k-points) on 4 vCPUs.", "Together these used 2.9 vCPU-minutes."]}}